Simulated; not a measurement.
{"material": "Fd-3m C(100) on P4/mmm TiAl(110), which rearranged", "what": "A dielectric film's permittivity, and the inverse capacitance of its ideal interface, calculated in r²SCAN+rVV10", "check_against_measurements": "The interface capacitance from this method failed its check against measurements, so it is only an ideal, abrupt interface's and shouldn't be taken for a real device's. On six measured capacitors it did worse than guessing, being about 60 m²/F too low for two of amorphous Al₂O₃, for which sapphire stood in, and from 7 too low to 9 too high for the others. The permittivities were far better than guessing, but also missed the bars that were set beforehand: the static one through a few crystals with soft modes, and the electronic one narrowly.", "cell": {"method": "Both lattices are from r²SCAN+rVV10 in VASP, and the electrode is strained to fit the film. This is the pair's smallest fit, whose faces needn't be those that would grow. The learned potential PET-MAD, with D3's dispersion, relaxed 32 placings and chose the endings and how the two lie. r²SCAN+rVV10 in our DFT code then relaxed the stack to 0.01 eV/Å, within any symmetry that it nearly had, and with the electrode's last 3 Å held where that potential left it. The DFT runs have no spin. It wasn't searched for unstable modes, and nothing tests whether the two would react.", "film": {"bulk_lattice_lengths_A": [3.559, 3.559, 3.559], "atoms": 130, "thickness_between_outer_atoms_A": 21.5, "plane_at_the_interface_before_relaxing": "5 C"}, "electrode": {"bulk_lattice_lengths_A": [2.806, 2.806, 4.061], "atoms": 20, "thickness_between_outer_atoms_A": 8.5, "plane_at_the_interface_before_relaxing": "2 Ti and 2 Al", "strain_in_the_plane": "+0.3% and −2.0%"}, "shortest_distance_across": "2.02 Å, from the electrode's Al to the film's C"}, "warnings": ["Hydrogen closes the film's outer face.", "Some of these results are doubtful; see the notes after them."], "definitions": "The permittivity is along the film's normal. For a film of thickness t, 1/C per area is t/(ε ε₀) plus this one interface's inverse capacitance, and a capacitor's other interface adds its own. t counts from where the film would begin if all its atoms had the density of its middle, and each Å by which that plane is moved into the film adds 11.29/ε m²/F. A negative value only means that the film acts thinner than t. The added oxide thickness is the same quantity in Å of SiO₂. The electrode's imperfect screening is included. A small part of that, the Fermi level's rise within its bands, was worked out from its levels outside the program. Here t counts from 0.81 Å above the electrode's highest atom. Our DFT code's own output counts t from the input's dielectric_boundary, midway between the two sides, and lacks that small part, so it prints another value.", "with_relaxed_ions": {"method": "r²SCAN+rVV10, on 5×5 k-points with 0.15 eV of Gaussian smearing. A charged sheet over the film draws in 3×10¹² electrons per cm², and the values come from a straight line through the potential's change in the film. The ions relax in its field, at 0 K, with the film free along its normal and in shear but clamped in its plane. Constant forces cancel those that the first relaxation left.", "program": "Our DFT code (PAW, 500 eV)", "known_error": "The permittivity was a median of 4% from measurements at room temperature, on 39 crystals, but four of the five measured above 30 came out 18 to 110% too high. The inverse capacitance failed its check, and in trials on about 40 stacks a thicker film, a tighter relaxation or an electrode's finer k-mesh moved it by up to 0.8 m²/F, but for one that then fell into another structure.", "errors_from_the_lines_bend_and_any_leak_alone": {"permittivity": 0.03, "inverse_capacitance_m2_per_F": 0.1}, "static_permittivity": 5.81, "inverse_interface_capacitance_m2_per_F": -2.2, "added_oxide_thickness_A": -0.7}, "with_frozen_ions": {"method": "r²SCAN+rVV10, on 5×5 k-points with 0.15 eV of Gaussian smearing. A charged sheet over the film draws in 3×10¹² electrons per cm², and the values come from a straight line through the potential's change in the film. The ions are frozen.", "program": "Our DFT code (PAW, 500 eV)", "known_error": "The permittivity was 5% too high on average, against 36 measured crystals. This inverse capacitance wasn't compared with measurements. A k-mesh twice as fine moved it by up to 0.3 m²/F on ten electrodes. VASP repeated it within 0.5 on five of the six stacks that had a value in both codes.", "errors_from_the_lines_bend_and_any_leak_alone": {"permittivity": 0.03, "inverse_capacitance_m2_per_F": 0.1}, "electronic_permittivity": 5.81, "inverse_interface_capacitance_m2_per_F": -1.9, "added_oxide_thickness_A": -0.7}, "bulk_crystal": {"method": "The dielectric response of the film's bulk crystal in r²SCAN+rVV10, along the film's normal, at 0 K and in a fixed cell", "program": "our DFT code", "known_error": "Against measurements, the electronic value was 5% too high on average (41 crystals). The static one was a median of 5% off (43), but up to 60% too high where a mode is soft, and over three times too high in rutile.", "pressure_at_this_lattice_GPa": -0.5, "static_permittivity": 5.79, "electronic_permittivity": 5.79}, "structure": {"about": "As relaxed above. The first 130 atoms are the film's.", "cell_in_the_plane_A": [[2.516, 5.033], [-5.033, 2.516]], "symbols": "C C C C C C C C C C C C C C C C C C C C C C C C H H C C C C C C C C C C C C C C C C C C C C C C C C H H C C C C C C C C C C C C C C C C C C C C C C C C H H C C C C C C C C C C C C C C C C C C C C C C C C H H C C C C C C C C C C C C C C C C C C C C C C C C H H Ti Al Ti Al Ti Al Ti Al Ti Al Ti Al Ti Al Ti Al Ti Al Ti Al", "positions_A": "-3.62 4.16 36.15; -3.47 2.90 35.31; -2.21 2.90 34.41; -2.22 4.16 33.52; -3.48 4.16 32.63; -3.48 2.90 31.75; -2.22 2.90 30.86; -2.22 4.16 29.97; -3.48 4.16 29.08; -3.48 2.90 28.19; -2.22 2.90 27.30; -2.22 4.16 26.41; -3.48 4.16 25.52; -3.48 2.90 24.63; -2.22 2.90 23.74; -2.22 4.16 22.85; -3.48 4.16 21.96; -3.48 2.90 21.07; -2.22 2.90 20.18; -2.22 4.16 19.29; -3.48 4.16 18.40; -3.48 2.89 17.53; -2.22 2.90 16.60; -2.27 4.16 15.80; -4.61 4.16 36.43; -3.24 4.16 37.18; -3.62 6.68 36.15; -3.47 5.42 35.31; -2.21 5.42 34.41; -2.22 6.68 33.52; -3.48 6.68 32.63; -3.48 5.42 31.75; -2.22 5.42 30.86; -2.22 6.68 29.97; -3.48 6.68 29.08; -3.48 5.42 28.19; -2.22 5.42 27.30; -2.22 6.68 26.41; -3.48 6.68 25.52; -3.48 5.42 24.63; -2.22 5.42 23.74; -2.22 6.68 22.85; -3.48 6.68 21.96; -3.48 5.42 21.07; -2.22 5.42 20.18; -2.22 6.68 19.30; -3.48 6.68 18.40; -3.49 5.42 17.52; -2.22 5.42 16.62; -2.25 6.66 15.73; 0.42 4.16 36.43; -3.24 6.68 37.18; -1.10 1.64 36.15; -5.98 2.90 35.31; -4.73 2.90 34.41; -4.74 4.16 33.52; -0.96 1.64 32.63; -0.96 0.39 31.75; -4.74 2.90 30.86; -4.74 4.16 29.97; -0.96 1.64 29.08; -0.96 0.39 28.19; -4.74 2.90 27.30; -4.74 4.16 26.41; -0.96 1.64 25.52; -0.96 0.39 24.63; -4.74 2.90 23.74; -4.74 4.16 22.85; -0.96 1.64 21.96; -0.96 0.39 21.07; -4.74 2.90 20.19; -4.74 4.16 19.30; -0.96 1.65 18.40; -3.48 7.94 17.52; -4.74 2.89 16.59; -4.67 4.15 15.75; -2.09 1.64 36.43; -0.72 1.64 37.18; -1.10 4.16 36.15; -0.95 2.90 35.31; -4.73 5.42 34.41; 0.30 4.16 33.52; -0.96 4.16 32.63; -0.96 2.90 31.75; -4.74 5.42 30.86; 0.30 4.16 29.97; -0.96 4.16 29.08; -0.96 2.90 28.19; 0.30 2.90 27.30; 0.30 4.16 26.41; -0.96 4.16 25.52; -0.96 2.90 24.63; 0.30 2.90 23.74; 0.30 4.16 22.85; -0.96 4.16 21.96; -0.96 2.90 21.07; 0.30 2.90 20.18; 0.30 4.16 19.30; -0.96 4.16 18.40; -0.95 2.90 17.51; 0.30 2.90 16.58; 0.28 4.18 15.76; -2.09 4.16 36.43; -0.72 4.16 37.18; -1.10 6.68 36.15; -0.95 5.42 35.31; 0.30 5.42 34.41; -2.22 1.64 33.52; -3.48 1.64 32.63; -0.96 5.42 31.75; 0.30 5.42 30.86; -2.22 1.64 29.97; -0.96 6.68 29.08; -0.96 5.42 28.19; 0.30 5.42 27.30; -2.22 1.64 26.41; -0.96 6.68 25.52; -0.96 5.42 24.63; 0.30 5.42 23.74; -2.22 1.64 22.85; -0.96 6.68 21.96; -0.96 5.42 21.07; 0.30 5.42 20.18; -2.22 1.65 19.30; -3.48 1.64 18.41; -0.96 5.43 17.53; 0.30 5.43 16.59; -2.20 1.66 15.70; -2.09 6.68 36.43; -3.24 1.64 37.18; -2.95 3.04 6.00; -0.43 1.79 6.00; -2.32 7.45 8.00; -3.58 4.93 7.96; -2.96 3.07 9.97; -0.45 1.79 10.00; -4.86 2.48 11.97; -3.48 4.89 12.06; -3.35 3.11 14.37; -0.80 1.84 14.07; 0.83 4.30 6.00; -1.69 5.56 6.00; -1.06 3.67 8.00; 0.20 6.19 7.96; 0.84 4.27 9.97; -1.67 5.56 10.02; -1.01 3.62 12.01; -2.42 1.15 12.00; -1.10 5.24 14.48; -3.62 6.58 14.09"}, "notes_on_the_results": {"warnings": ["The electrode's bonds have changed by 0.35 Å rms since it was joined, so it may no longer have the named structure."]}, "run_times": ["structure search with the learned potential PET-MAD and D3 (150 atoms): 568 s on 16 vCPUs (AMD EPYC).", "r²SCAN+rVV10 relaxation of the stack in our DFT code (150 atoms): 245 s on 32 vCPUs (AMD EPYC).", "r²SCAN+rVV10 gating of the stack with frozen ions in our DFT code (150 atoms): 406 s on 16 vCPUs (AMD EPYC).", "r²SCAN+rVV10 gating of the stack with relaxed ions in our DFT code (150 atoms): 649 s on 32 vCPUs (AMD EPYC).", "r²SCAN+rVV10 dielectric response of the bulk crystal in our DFT code (2 atoms): 11 s on 16 vCPUs (AMD EPYC)."]}